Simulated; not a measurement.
{"material": "amorphous Sc₀.₉B₀.₁O₁.₅ on GaSb", "family": "amorphous insulators on silicon, germanium and other cubic channels", "design": {"channel": "GaSb", "host": "Sc", "guest": "B", "share": 0.1, "nitrogen": 0}, "what": "one cell of amorphous Sc₀.₉B₀.₁O₁.₅", "formula": "Sc38B4O63", "method": "Quenched from the melt with the learned potential PET-MAD, which also gave the vibrations, and relaxed with its cell in r²SCAN (our DFT code). The gap with vibrations is from one snapshot, so its difference from the gap at rest is noisy. A gap is at Γ. It passes over one filled level for every 20 anions, and up to as many empty ones that are spread over fewer than ten atoms. Our DFT code is version 0.2.0, and VASP is version 6.6.1, in our patched build r10. PET-MAD gives forces in two ways, as the gradient of its energy and by a quicker direct prediction, which needn't agree with it. This cell was quenched with the gradient, and the glasses in the method's own check against measurements with the direct forces. The optical permittivity is from r²SCAN in VASP.", "check_against_measurements": {"summary": "This method failed its check, against internal photoemission from one group on 12 channels and photoemission from seven groups on silicon. Between channels, a change in the insulator's conduction edge over the channel's valence edge was 0.68 eV off (root mean square), where 0.5 was allowed and predicting no change gives 0.70. A change of insulator was 0.69 eV off for electrons, against 0.64, and 0.87 for holes, against 0.92. Without silica, both were about twice as far off as predicting no change. Against internal photoemission, the conduction edges of insulators other than silica lay 0.5 eV too low on silicon, on average, and 0.5 eV too high on germanium. Barriers for holes were 0.7 eV too high on average, and Al₂O₃'s and HfO₂'s on silicon 0.9 to 2.3 eV too high. Nine of the alloy channels weren't compared, SiGe among them. The channel's gap, which the barrier for electrons subtracts, is unchecked, as are the density, the permittivity and the bonds.", "properties": {}}, "caveats": ["By our own rule, a cell is partly crystallised if its cations' strongest Bragg peak is over half a perfect crystal's. Glassy ones have 0.15 to 0.4 of it, and some lie between.", "The hybrid's gaps of these glasses can miss those of real films by about 2 eV either way. Silica's is 9.9 eV against a measured 8.9 (Afanas'ev and Stesmans, 2000)."], "quench_ps": 14.1, "partly_crystallised": false, "density_g_cm3": 3.517, "optical_permittivity_zz": 4.048, "gap_ev": {"r2scan": 4.373, "hse06": 5.612, "dielectric_dependent_pbe0": 6.346, "dielectric_dependent_pbe0_with_vibrations": 6.065}, "cations": {"B": {"anions_around": 3.0, "median_bond_angstrom": 1.377}, "Sc": {"anions_around": 5.816, "median_bond_angstrom": 2.114}}, "largest_force_left_ev_angstrom": 0.052, "structure_from_learned_potential": {"lattice_angstrom": [[10.942, 0.0, 0.0], [0.0, 10.942, 0.0], [0.0, 0.0, 10.942]], "sites_fractional": [["O", 0.8427, 0.8707, 0.5488], ["O", 0.0958, 0.6698, 0.503], ["O", 0.3078, 0.579, 0.713], ["O", 0.423, 0.3352, 0.9723], ["O", 0.5081, 0.5446, 0.8752], ["O", 0.7496, 0.9696, 0.8527], ["Sc", 0.6135, 0.3161, 0.6057], ["Sc", 0.5851, 0.504, 0.1457], ["Sc", 0.4181, 0.8543, 0.404], ["O", 0.1771, 0.4139, 0.9659], ["Sc", 0.7089, 0.1491, 0.2884], ["O", 0.8404, 0.1025, 0.1339], ["O", 0.5174, 0.014, 0.4326], ["Sc", 0.5934, 0.7098, 0.9448], ["Sc", 0.3242, 0.414, 0.5926], ["O", 0.0385, 0.865, 0.3219], ["Sc", 0.6057, 0.3715, 0.8863], ["Sc", 0.5905, 0.7834, 0.2027], ["O", 0.3653, 0.446, 0.3933], ["O", 0.9513, 0.4855, 0.3589], ["Sc", 0.2023, 0.5374, 0.358], ["Sc", 0.1317, 0.0543, 0.3942], ["Sc", 0.714, 0.0153, 0.0325], ["O", 0.5229, 0.9948, 0.6683], ["O", 0.5202, 0.4937, 0.5773], ["O", 0.0872, 0.1368, 0.2036], ["Sc", 0.1661, 0.2497, 0.0707], ["O", 0.2896, 0.1452, 0.3952], ["O", 0.5941, 0.0743, 0.1674], ["O", 0.3345, 0.6758, 0.3322], ["B", 0.9212, 0.5622, 0.2628], ["O", 0.2645, 0.9203, 0.4944], ["O", 0.9298, 0.522, 0.1445], ["O", 0.5164, 0.7785, 0.7973], ["Sc", 0.1655, 0.8038, 0.9369], ["O", 0.2249, 0.8386, 0.7624], ["Sc", 0.9918, 0.475, 0.5593], ["O", 0.4698, 0.0637, 0.9044], ["O", 0.7891, 0.0712, 0.4224], ["B", 0.0969, 0.7976, 0.2349], ["O", 0.703, 0.4294, 0.7435], ["O", 0.8542, 0.8723, 0.066], ["O", 0.0035, 0.1833, 0.7213], ["Sc", 0.4387, 0.0043, 0.0822], ["Sc", 0.8605, 0.6864, 0.073], ["Sc", 0.1037, 0.544, 0.0669], ["B", 0.4206, 0.287, 0.09], ["O", 0.8731, 0.675, 0.2832], ["O", 0.9844, 0.4622, 0.7445], ["O", 0.2513, 0.638, 0.999], ["Sc", 0.1078, 0.0385, 0.7674], ["O", 0.4112, 0.7261, 0.5535], ["Sc", 0.9294, 0.7338, 0.4533], ["Sc", 0.8271, 0.5567, 0.7512], ["O", 0.2896, 0.0701, 0.7154], ["O", 0.7165, 0.1448, 0.6336], ["O", 0.4298, 0.2606, 0.5489], ["O", 0.0421, 0.9569, 0.9315], ["O", 0.9798, 0.8835, 0.7179], ["O", 0.5278, 0.2587, 0.7606], ["O", 0.1625, 0.4355, 0.5104], ["O", 0.151, 0.4071, 0.2143], ["Sc", 0.7545, 0.41, 0.3833], ["Sc", 0.3993, 0.9188, 0.8052], ["O", 0.8393, 0.3504, 0.5344], ["O", 0.1823, 0.1679, 0.9062], ["O", 0.5872, 0.874, 0.0392], ["O", 0.3311, 0.8775, 0.9853], ["Sc", 0.4809, 0.6299, 0.6992], ["O", 0.6996, 0.1971, 0.9399], ["Sc", 0.82, 0.2796, 0.0545], ["Sc", 0.4881, 0.5952, 0.4185], ["O", 0.4813, 0.3433, 0.1822], ["Sc", 0.9948, 0.9947, 0.1107], ["O", 0.3486, 0.1859, 0.1135], ["O", 0.0143, 0.6885, 0.9652], ["O", 0.0318, 0.2086, 0.4335], ["Sc", 0.3535, 0.202, 0.8324], ["Sc", 0.3174, 0.7383, 0.15], ["O", 0.8599, 0.6097, 0.5776], ["O", 0.4171, 0.8788, 0.2208], ["Sc", 0.8822, 0.8552, 0.8714], ["O", 0.6209, 0.2809, 0.4024], ["Sc", 0.8964, 0.1729, 0.5599], ["O", 0.4742, 0.653, 0.1193], ["O", 0.7017, 0.4225, 0.0335], ["O", 0.6901, 0.6596, 0.108], ["O", 0.8215, 0.3039, 0.2503], ["O", 0.2663, 0.3485, 0.7564], ["Sc", 0.3198, 0.4969, 0.8828], ["Sc", 0.6281, 0.0976, 0.7904], ["Sc", 0.2329, 0.7575, 0.5964], ["Sc", 0.3817, 0.0771, 0.5521], ["O", 0.9879, 0.2883, 0.9994], ["B", 0.9447, 0.9203, 0.6043], ["Sc", 0.6668, 0.9862, 0.5323], ["O", 0.628, 0.5237, 0.3186], ["O", 0.1224, 0.6716, 0.2289], ["O", 0.5805, 0.7651, 0.3824], ["Sc", 0.4238, 0.2738, 0.3598], ["Sc", 0.0738, 0.3184, 0.8273], ["O", 0.7779, 0.6908, 0.8781], ["Sc", 0.0112, 0.3005, 0.2866], ["O", 0.0191, 0.0065, 0.5518], ["O", 0.1424, 0.8606, 0.1351]]}, "structure_after_r2scan": {"lattice_angstrom": [[10.832, 0.052, -0.098], [0.052, 10.815, -0.027], [-0.098, -0.027, 11.122]], "sites_fractional": [["O", 0.8373, 0.8692, 0.5532], ["O", 0.0946, 0.67, 0.5037], ["O", 0.3061, 0.5842, 0.7095], ["O", 0.4296, 0.3398, 0.975], ["O", 0.5067, 0.5459, 0.8712], ["O", 0.7451, 0.9659, 0.8566], ["Sc", 0.6169, 0.3171, 0.6066], ["Sc", 0.5826, 0.5008, 0.1475], ["Sc", 0.416, 0.8555, 0.4024], ["O", 0.1803, 0.4134, 0.9649], ["Sc", 0.7121, 0.1492, 0.2862], ["O", 0.8377, 0.1029, 0.1332], ["O", 0.5129, 0.0168, 0.4347], ["Sc", 0.5916, 0.709, 0.9456], ["Sc", 0.3244, 0.4132, 0.5928], ["O", 0.0425, 0.8674, 0.3208], ["Sc", 0.609, 0.3724, 0.8851], ["Sc", 0.5908, 0.7819, 0.2042], ["O", 0.3669, 0.4459, 0.3964], ["O", 0.9548, 0.4871, 0.3586], ["Sc", 0.2028, 0.5348, 0.3559], ["Sc", 0.1325, 0.0441, 0.401], ["Sc", 0.7088, 0.0165, 0.0314], ["O", 0.5237, 0.9941, 0.6678], ["O", 0.5234, 0.494, 0.5784], ["O", 0.0838, 0.141, 0.1969], ["Sc", 0.1626, 0.2504, 0.0677], ["O", 0.2875, 0.1439, 0.3953], ["O", 0.5919, 0.0766, 0.1677], ["O", 0.3353, 0.6759, 0.3306], ["B", 0.9223, 0.5635, 0.2633], ["O", 0.2635, 0.9208, 0.4981], ["O", 0.9309, 0.5216, 0.147], ["O", 0.5167, 0.7797, 0.7976], ["Sc", 0.1657, 0.8035, 0.9357], ["O", 0.2222, 0.8423, 0.7633], ["Sc", 0.9939, 0.478, 0.5583], ["O", 0.4756, 0.0636, 0.9053], ["O", 0.7876, 0.0685, 0.4218], ["B", 0.0976, 0.7974, 0.2341], ["O", 0.707, 0.4297, 0.7444], ["O", 0.8524, 0.8716, 0.0663], ["O", 0.0068, 0.1839, 0.7163], ["Sc", 0.436, 0.0041, 0.0815], ["Sc", 0.859, 0.6841, 0.0722], ["Sc", 0.104, 0.542, 0.0666], ["B", 0.4214, 0.2881, 0.089], ["O", 0.8724, 0.6778, 0.283], ["O", 0.9891, 0.4682, 0.7401], ["O", 0.2506, 0.6383, 0.9995], ["Sc", 0.1098, 0.0373, 0.7703], ["O", 0.4122, 0.7261, 0.5516], ["Sc", 0.9266, 0.7352, 0.4526], ["Sc", 0.8286, 0.5601, 0.747], ["O", 0.2919, 0.0728, 0.7183], ["O", 0.7186, 0.1441, 0.6328], ["O", 0.4319, 0.2607, 0.5486], ["O", 0.0408, 0.9575, 0.9341], ["O", 0.9742, 0.8821, 0.7231], ["O", 0.5274, 0.2607, 0.7594], ["O", 0.1631, 0.4318, 0.5054], ["O", 0.1533, 0.4061, 0.2118], ["Sc", 0.7563, 0.4101, 0.3838], ["Sc", 0.3997, 0.9214, 0.8058], ["O", 0.8421, 0.3515, 0.5346], ["O", 0.181, 0.168, 0.9029], ["O", 0.5841, 0.8728, 0.0429], ["O", 0.3301, 0.8791, 0.9833], ["Sc", 0.4826, 0.6311, 0.6981], ["O", 0.7016, 0.1982, 0.9385], ["Sc", 0.821, 0.2808, 0.0565], ["Sc", 0.4901, 0.5946, 0.4208], ["O", 0.4776, 0.3412, 0.1859], ["Sc", 0.9941, 0.9938, 0.1098], ["O", 0.3471, 0.1861, 0.1027], ["O", 0.012, 0.6872, 0.9651], ["O", 0.0302, 0.1996, 0.4324], ["Sc", 0.3554, 0.2042, 0.8374], ["Sc", 0.316, 0.7374, 0.1519], ["O", 0.8577, 0.6111, 0.5735], ["O", 0.4155, 0.88, 0.2209], ["Sc", 0.8814, 0.8523, 0.8752], ["O", 0.623, 0.2808, 0.4027], ["Sc", 0.8977, 0.1708, 0.5585], ["O", 0.4725, 0.6511, 0.1196], ["O", 0.6998, 0.4224, 0.0358], ["O", 0.6887, 0.6579, 0.107], ["O", 0.8248, 0.3042, 0.2521], ["O", 0.267, 0.3519, 0.7567], ["Sc", 0.319, 0.5007, 0.88], ["Sc", 0.6308, 0.0974, 0.7879], ["Sc", 0.233, 0.7558, 0.6], ["Sc", 0.3817, 0.0777, 0.5561], ["O", 0.9855, 0.2947, 0.9913], ["B", 0.941, 0.9168, 0.61], ["Sc", 0.6658, 0.9857, 0.5308], ["O", 0.6286, 0.5256, 0.3179], ["O", 0.1211, 0.6702, 0.2283], ["O", 0.5819, 0.7689, 0.3829], ["Sc", 0.4253, 0.2702, 0.3625], ["Sc", 0.0733, 0.32, 0.8247], ["O", 0.7753, 0.6874, 0.8799], ["Sc", 0.0167, 0.2976, 0.2902], ["O", 0.0189, 0.9973, 0.5557], ["O", 0.1418, 0.8591, 0.1351]]}, "run_times": ["r²SCAN and HSE06 on the channel's crystal in our DFT code (8 atoms): 64 s on 16 vCPUs (AMD EPYC).", "melt and quench of the insulator on the channel with PET-MAD, 10 runs (265 atoms): 1,085 to 3,326 s each on 16 vCPUs (AMD EPYC, Intel Xeon).", "r²SCAN relaxation of the stack in our DFT code, 10 runs (265 atoms): 311 to 919 s each on 16 vCPUs (AMD EPYC, Intel Xeon).", "melt, quench and vibrations of the glass with PET-MAD, on its energy's gradient, 6 runs (105 atoms): 2,030 to 2,257 s each on 4 vCPUs (Intel Xeon).", "r²SCAN relaxation of the glass in our DFT code, 6 runs (105 atoms): 123 to 347 s each on 16 vCPUs (AMD EPYC).", "levels of the glass in our DFT code, once with HSE06 and twice with dielectric-dependent PBE0, 6 runs (105 atoms): 211 to 444 s each on 16 vCPUs (AMD EPYC, Intel Xeon)."]}